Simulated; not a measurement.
{"formula": "LuCuO3", "space_group": "Pnma", "property": "band gap under pressure", "method": {"name": "r²SCAN, from cells of slightly less and more volume with the shape and atoms relaxed, at 0 K", "program": "dft", "known_error": "In our tests of r²SCAN on nine mostly stiff crystals without moments, the gap's dE/d ln V was on average 1.0 eV from the measured one and its dE/dP 7 meV per GPa, though a soft crystal's error per GPa can be many times that."}, "caution": "Some of these results are doubtful; see the notes after them.", "values": {"gap_slope_with_pressure_meV_per_GPa": null, "gap_slope_with_log_volume_eV": null, "least_direct_gap_slope_with_log_volume_eV": null, "hydrostatic_bulk_modulus_GPa": 143}, "structure": {"cell": {"a": 6.124, "b": 6.878, "c": 5.133}, "sites": [["Lu", "4c", 0.1036, 0.25, 0.4763], ["Cu", "4a", 0, 0, 0], ["O", "4c", 0.4499, 0.25, 0.6274], ["O", "8d", 0.1544, 0.5522, 0.7026]], "relaxed_in": "r²SCAN", "starting_structure": "a calculated one from the Open Quantum Materials Database"}, "ground_state": {"method": "r²SCAN", "program": "dft", "energy_above_hull_meV_per_atom": 47, "band_gap_eV": 0.43, "magnetic_order": "none"}, "notes_on_the_results": {"notes": ["With 2% less and more volume (steps of 0.02 in ln V), and the shape and atoms relaxed, the pressure changes by +3.04 and −2.69 GPa, which is a bulk modulus of 143 GPa. Each 1% of volume changes a by 0.59%, b by 0.03% and c by 0.38%.", "The r²SCAN gap changes by −38 meV when squeezed and by +14 meV when stretched. Those make no single slope. The squeezed side alone gives a dE/d ln V of 1.92 eV and the stretched side 0.72, and neither counts as a result.", "The least direct gap changes by −83 meV when squeezed and by +46 meV when stretched. Those make no single slope. The squeezed side alone gives a dE/d ln V of 4.16 eV and the stretched side 2.30, and neither counts as a result.", "The remaining notes are on the crystal's structure and ground state.", "Learned potentials relaxed some other structures of this formula and put them higher, and DFT didn't calculate them, so one may still be lower.", "In r²SCAN, a gap as narrow as this crystal's is often half the real one, or less."]}, "run_times": {"this_property": ["r²SCAN relaxation in a fixed cell, 6 runs (20 atoms, 180 k-points): from 12 s (1 step) to 25 s (4 steps) on 16 vCPUs (AMD EPYC), summing to 1.9 min.", "r²SCAN single point with band energies, 3 runs (20 atoms, 120 k-points, bands at 46 k-points): 10 to 17 s each on 16 vCPUs (AMD EPYC), summing to 40 s.", "Together these used 42 vCPU-minutes."]}}